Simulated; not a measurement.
{"material": "amorphous Ga₀.₇Hf₀.₃O₁.₆₅ on GaN", "family": "amorphous insulators on GaN and silicon carbide", "design": {"channel": "GaN", "host": "Ga", "guest": "Hf", "share": 0.3, "nitrogen": 0}, "what": "band alignment of amorphous Ga₀.₇Hf₀.₃O₁.₆₅ on GaN(0001)", "method": "The line-up is the mean of 10 stacks in r²SCAN, and the insulator's edges are the median of 6 vibrating cells in dielectric-dependent PBE0. All were quenched with the learned potential PET-MAD. The channel's edges are HSE06's, with spin–orbit coupling. The code is our DFT code, but for the channel's lattice and spin–orbit shift and the permittivity, which are VASP's. The interfaces are abrupt, with no interlayer. A stack has a gap if r²SCAN gives it over 0.3 eV at its one k-point. The others are averaged in, and the barriers are unsound if they are the majority. The optical permittivity is from r²SCAN in VASP.", "check_against_measurements": {"summary": "Barriers for holes were compared with 18 photoemission values from three groups, mostly of simple oxides on GaN. A change of insulator within one group's values was 0.63 eV off, against 1.03 eV for predicting no change, but among the metal oxides alone it was hardly better than predicting no change. Barriers for electrons failed the same check (1.6 eV off, no better than no change), and oxynitrides, the interface's own dipole and the other properties are unchecked.", "properties": {"barrier for holes": {"bar": "missed, with an error in a change of 0.63 eV, where 0.5 was allowed and predicting no change gives 1.03", "least_change_taken_as_resolved": "0.65 eV"}}, "failed": {"barrier for electrons": "an error in a change of 1.63 eV, against a bar of 0.50 and 1.60 for predicting no change"}}, "known_limit": "Against 12 measured cases on GaN and SiC, ten of this method's conduction edges were within about 0.8 eV, as often high as low. MgO's was about 3 eV too low, and that of an oxide of Al and Ti 1.5 eV too high. So a change in the barrier for electrons between insulators was no better than predicting none.", "caveats": ["By our own rule, a cell is partly crystallised if its cations' strongest Bragg peak is over half a perfect crystal's. Glassy ones have 0.15 to 0.4 of it, and some lie between.", "The hybrid's gaps of these glasses can miss those of real films by about 2 eV either way. Silica's is 9.9 eV against a measured 8.9 (Afanas'ev and Stesmans, 2000), and MgO's barriers on GaN are 2.3 eV for holes and 0.1 for electrons, against a measured 1.2 and 2.8 (Supardan and colleagues, 2019)."], "against_photoemission": "This very pair wasn't compared. In the check's Ga₂O₃ on GaN, the insulator's conduction edge over the channel's valence edge is 0.38 eV below one group's measured value, and the barrier for holes is within 0.1 eV of one group's measured value. This design may miss by another amount.", "percent_of_stacks_with_a_gap": 100.0, "channel_gap_ev": 3.154, "values": {"electron_barrier_ev": 0.8, "hole_barrier_ev": 1.33, "insulator_gap_ev": 5.284, "density_g_cm3": 6.268, "optical_permittivity": 3.545}, "standard_errors_of_sampling": {"electron_barrier_ev": 0.082, "hole_barrier_ev": 0.097, "insulator_gap_ev": 0.091, "density_g_cm3": 0.099, "optical_permittivity": 0.047}, "partly_crystallised_but_counted_with_the_rest": {"stacks": "0 of 10", "cells_of_the_glass": "0 of 6"}, "definitions": "The barrier for holes is the channel's valence edge less the insulator's, and that for electrons is the insulator's conduction edge less the channel's. By our own rule, the glass's valence edge passes over one filled level for every 20 anions, which in oxides usually puts it 0.2 to 0.7 eV under the highest, and with nitrogen can put it further. Its conduction edge passes over up to as many empty levels that are spread over fewer than ten atoms.", "run_times": ["r²SCAN and HSE06 on the channel's crystal in our DFT code (4 atoms): 11 s on 16 vCPUs (Intel Xeon).", "melt, quench and vibrations of the glass with PET-MAD, 6 runs (114 atoms): 2,426 to 3,129 s each on 4 vCPUs (AMD EPYC).", "r²SCAN relaxation of the glass in our DFT code, 6 runs (114 atoms): 169 to 341 s each on 16 vCPUs (AMD EPYC, Intel Xeon).", "levels of the glass in our DFT code, once with HSE06 and twice with dielectric-dependent PBE0, 6 runs (114 atoms): 512 to 925 s each on 16 vCPUs (AMD EPYC, Intel Xeon).", "melt and quench of the insulator on the channel with PET-MAD, 10 runs (299 atoms): 1,456 to 3,195 s each on 16 vCPUs (AMD EPYC).", "r²SCAN relaxation of the stack in our DFT code, 10 runs (389 atoms): 411 to 1,164 s each on 16 vCPUs (AMD EPYC, Intel Xeon)."]}